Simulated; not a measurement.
{"formula": "YMgCu4", "space_group": "F-43m", "property": "surface energy and work function", "of": {"face": "(1 0 0)", "terminations": ["Y, with 2 Cu at 0.89 Å beneath it as cut", "2 Cu, with Mg at 0.91 Å beneath it as cut"]}, "method": {"name": "r²SCAN on a slab", "program": "dft", "known_error": "In our r²SCAN tests, work functions were 0.2 eV too low on average and up to 0.7 (37 faces of 16 crystals), and five elements' mean surface energies within 21% of measurement; compounds' are untested."}, "notes": ["The surface stress is rough: in our test on one face of a metal, it went from 0.8 to 1.9 N/m with the mesh and the thickness.", "The cut breaks 23.3 Y–Cu (2.98 Å), 15.6 Cu–Cu (2.51 Å), 15.6 Mg–Cu (2.97 Å) and 7.8 Y–Mg (3.10 Å) bonds per nm², for the two new faces together.", "The slab's two sides differ, so its energy and stress are their means, and any pair of numbers is in the order of the terminations.", "The slab is bare and stoichiometric. A learned potential (PET-OMat) chose its cut and starting positions, from which r²SCAN relaxed it, with its middle held. A reconstruction may have been missed, and no other thickness was tried."], "values": {"mean_surface_energy_J_per_m2": 1.51, "work_function_eV": [2.79, 3.87], "mean_tensile_surface_stress_averaged_over_directions_N_per_m": 1.6, "outer_atoms_move_out_from_slab_middle_A": [{"Y": -0.06}, {"Cu": -0.23}]}, "structure": {"cell": {"a": 7.169}, "sites": [["Y", "4a", 0, 0, 0], ["Mg", "4c", 0.25, 0.25, 0.25], ["Cu", "16e", 0.6236, 0.6236, 0.6236]], "relaxed_in": "r²SCAN", "starting_structure": "a calculated one from the Materials Project", "slab": {"atoms": 24, "thickness_A": 14.3, "surface_cell": {"a": 5.07, "b": 5.07, "gamma": 90.0}}}, "ground_state": {"method": "r²SCAN", "program": "dft", "energy_above_hull_meV_per_atom": 0, "magnetic_order": "none"}, "notes_on_the_results": {"notes": ["Another cut of this face gives 1.46 J/m²."]}, "run_times": {"this_property": ["The learned potential PET-OMat, first guess at the structure, which DFT may not use (6 atoms): 10 s on 4 vCPUs (AMD EPYC).", "The learned potential PET-OMat, screening and relaxations of candidate slabs, 4 runs (at most 112 atoms): from 34 s (1 face) to 2.6 min (7 faces) on 16 vCPUs, summing to 4.5 min.", "r²SCAN relaxation in a fixed cell, 6 runs (cell with vacuum): from 21 s (24 atoms, 64 k-points, 4 steps) to 2.8 min (48 atoms, 40 k-points, 4 steps) on 16 vCPUs (AMD EPYC), summing to 7.4 min.", "r²SCAN single point, 8 runs: from 28 s (24 atoms, 121 k-points, cell with vacuum) to 2.9 min (48 atoms, 77 k-points, cell with vacuum) on 16 vCPUs (AMD EPYC), summing to 9.2 min.", "r²SCAN single point, 3 runs (6 atoms): from 76 s (1,936 k-points) to 2.4 min (2,288 k-points) on 4 vCPUs (AMD EPYC), summing to 5.0 min.", "Together these used 6.0 vCPU-hours.", "These runs were for 6 cuts of its faces together."]}}